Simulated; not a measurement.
{"formula": "Ba2RhIrSn4", "space_group": "Amm2", "property": "Mössbauer parameters", "of": {"nucleus": "119Sn"}, "method": {"name": "r²SCAN", "program": "dft", "known_error": "In our tests its isomer shifts missed 27 measured ones by 0.12 mm/s on average, and its splittings were typically a quarter off, and too large for tin(II)."}, "notes": ["The parameters are for atoms at rest. Velocities are for the γ ray of 23.87 keV. The splitting has the sign of eQVzz, for the excited level's tabulated quadrupole moment Q of −132 mb (Stone, IAEA, INDC(NDS)-0833, 2021). A site's number counts its element's sites in the structure's order.", "The isomer shift is against CaSnO₃ or SnO₂, from the density at the nucleus by a straight line that is fitted to the measured shifts of 27 sites. How well it ranks similar crystals hasn't been tested.", "Spin–orbit coupling is left out, which can move the gradients at and beside Ir and Sn. In our tests it moved some heavy elements' by next to nothing, and Bi's in Bi₂Se₃ by over half."], "structure": {"cell": {"a": 7.699, "b": 4.391, "c": 12.701}, "sites": [["Ba", "2a", 0, 0, 0], ["Ba", "2b", 0.5, 0, 0.104], ["Rh", "2a", 0, 0, 0.2695], ["Ir", "2b", 0.5, 0, 0.8341], ["Sn", "4c", 0.1976, 0, 0.7188], ["Sn", "4c", 0.3012, 0, 0.3831]], "relaxed_in": "r²SCAN", "starting_structure": "a calculated one from the Open Quantum Materials Database"}, "values": {"sites": {"Sn1": {"isomer_shift_mm_per_s": 1.94, "quadrupole_splitting_mm_per_s": -0.69, "Vzz_1e21_V_per_m2": 7.96, "asymmetry": 0.54, "Vzz_axis": "along c"}, "Sn2": {"isomer_shift_mm_per_s": 1.91, "quadrupole_splitting_mm_per_s": -0.85, "Vzz_1e21_V_per_m2": 10.1, "asymmetry": 0.37, "Vzz_axis": "at 49° to its shortest bond (to Rh)"}}, "mean_isomer_shift_mm_per_s": 1.92}, "ground_state": {"method": "r²SCAN", "program": "dft", "energy_above_hull_meV_per_atom": 2, "magnetic_order": "none"}, "notes_on_the_results": {"notes": ["By Löwdin's projections, Sn1's valence shell holds 1.38 s and 2.66 p electrons, of which the p orbital along the axis of Vzz holds 0.86 electrons, and the two across it 0.90 each on average; Sn2's valence shell holds 1.38 s and 2.67 p electrons, of which the p orbital along the axis of Vzz holds 0.85 electrons, and the two across it 0.91 each on average. These counts move charge from anions to cations, so they compare only between sites with like neighbours, and to about 0.03 electron. In our tests an imbalance of under 0.2 electron followed the gradient poorly. In a few test crystals an s electron was worth about +3.6 mm/s of shift, and a p electron −0.4."]}, "run_times": {"this_property": ["r²SCAN single point with electric field gradients, 2 runs (8 atoms): 28 s (900 k-points) and 40 s (1,920 k-points) on 16 vCPUs (AMD EPYC).", "r²SCAN single point (8 atoms, 432 k-points): 66 s on 4 vCPUs (AMD EPYC).", "Together these used 23 vCPU-minutes."]}}